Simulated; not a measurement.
{"material": "amorphous In₁₉Te₈₁", "family": "infrared chalcogenide glasses", "design": {"base": "Te", "second": "In", "second_percent": 19, "third": null, "third_percent": 0, "fourth": null, "fourth_percent": 0}, "nominal_atomic_percent": {"In": 19.0, "Te": 81.0}, "method": "One cell of this glass. A learned potential (a NEP) made a melt of about 100 atoms at 1400 K. The DFT code then cooled it on r²SCAN+rVV10's own forces, from 1200 to 300 K at 14 K/ps under 0.3 GPa, at Γ, with large-core PAW datasets, a cutoff of 300 eV, a smearing of 0.15 eV, steps of 12 fs and a loose convergence of the electrons. It then relaxed the atoms and the volume at 0 K, with its usual datasets. One cell's values scatter about the glass's. The load was chosen to bring six trial glasses near their measured densities when a learned potential cooled them. So fast a quench leaves more disorder than a real glass has, and the composition may really crystallise or unmix. The DFT code calculated the cells in r²SCAN+rVV10 at Γ, without spin. A cell counts as relaxed if no force is over 0.15 eV/Å. A learned potential proposes how the ions follow a strain or a field, and directions in which it slides are pinned. That can leave one cell's modulus a fifth too high. The moduli are Voigt's averages, an upper bound. Neighbours are counted within 0.4 Å of the sum of their covalent radii but not across four-membered rings, and their means are over the atoms. The mean bond length averages each kind of bond's median. The formation energy is from the elements' crystals, in the same build and at the same cutoff but on their own k-meshes, with no correction. The electrons' responses are plain r²SCAN's. ε∞ and the Born charges are by perturbation theory, on a shifted 2×2×2 mesh. The spectrum is the DFT code's, of independent electrons on a 2×2×2 mesh, with the empty bands raised by HSE06's shift. Tauc's line is fitted where α is 100,000 to 400,000 per cm. The index is at 1550 nm, from that spectrum alone. The index leaves out the defects' absorption, below the Tauc gap or under 0.25 eV in r²SCAN. From that cut up to the foot of the range of Tauc's fit, or to 0.2 eV above the cut if that is higher, ε₂ is capped by a curve of Tauc's form, (1 − cut/E)², which is scaled to meet the spectrum there, so that ε₂ falls to zero with no step. That shape is a choice. The cut, and the share of ε₂ that the cap keeps, are the whole glass's. A nearly gapless cell's index can be a fifth from the others'. In plain r²SCAN this cell's gap is 0.63 eV at Γ, but 0.57 eV on the spectrum's mesh, so a gap at Γ overstates its band gap.", "check_against_measurements": "None of these values has been checked against measurements.", "atoms_in_the_cell": {"In": 18, "Te": 79}, "density_g_per_cm3": 5.662, "youngs_modulus_gpa": null, "mean_coordination": 2.722, "mean_bond_length_angstrom": 2.839, "formation_energy_ev_per_atom": -0.09, "static_dielectric_constant": 30.274, "refractive_index": 4.115, "tauc_gap_ev": null, "bulk_modulus_gpa": null, "shear_modulus_gpa": null, "electronic_dielectric_constant": 15.121, "hse06_gap_between_levels_at_gamma_ev": 0.909, "failures": [], "structure_relaxed_by_dft": {"cubic_cell_side_angstrom": 15.273, "positions_angstrom": {"In": [[12.392, 12.716, 6.076], [6.368, 8.361, 4.756], [0.231, 14.166, 13.125], [1.274, 1.813, 7.265], [14.502, 5.78, 14.874], [10.13, 4.519, 14.731], [4.614, 15.173, 9.347], [9.378, 11.341, 3.429], [1.733, 6.444, 9.685], [8.61, 13.891, 8.45], [6.036, 12.203, 11.58], [4.611, 7.397, 12.852], [5.007, 8.193, 8.51], [1.876, 5.391, 2.388], [0.493, 11.115, 4.842], [9.384, 5.538, 5.825], [8.589, 7.463, 1.98], [12.332, 8.356, 5.039]], "Te": [[14.651, 4.373, 1.989], [0.006, 1.612, 14.001], [4.91, 12.413, 9.088], [11.346, 8.182, 2.113], [2.195, 10.458, 11.245], [5.09, 3.164, 2.148], [14.672, 8.551, 0.108], [7.328, 12.586, 15.196], [15.188, 8.31, 4.469], [6.634, 2.253, 6.389], [12.226, 5.886, 13.141], [12.78, 13.497, 13.519], [13.064, 2.025, 4.79], [1.64, 4.672, 6.996], [1.267, 4.796, 12.996], [12.31, 0.771, 15.039], [9.365, 2.803, 6.395], [7.753, 6.045, 10.708], [8.117, 0.507, 12.085], [3.797, 1.03, 11.778], [3.512, 5.02, 0.091], [12.584, 3.373, 7.212], [3.362, 10.983, 4.743], [11.48, 3.195, 1.51], [8.016, 6.281, 14.788], [2.354, 1.786, 0.218], [4.567, 7.634, 0.363], [1.264, 0.872, 2.735], [3.926, 4.423, 9.881], [11.636, 5.765, 9.301], [1.856, 7.699, 12.317], [14.86, 12.369, 2.52], [6.353, 1.235, 3.814], [10.61, 10.412, 5.838], [3.698, 0.554, 6.823], [12.168, 10.42, 9.31], [11.194, 11.013, 1.22], [13.555, 7.604, 7.692], [5.787, 4.765, 12.271], [8.931, 12.69, 11.104], [3.343, 14.444, 3.261], [9.673, 3.792, 10.237], [7.204, 9.329, 7.192], [6.242, 8.735, 11.027], [0.901, 13.631, 10.409], [3.638, 4.328, 4.298], [14.983, 4.694, 10.644], [0.741, 1.152, 10.053], [7.129, 9.875, 2.506], [9.611, 10.044, 10.224], [11.957, 8.705, 13.273], [9.423, 7.243, 8.068], [13.804, 9.797, 11.59], [1.488, 11.075, 13.937], [7.3, 5.837, 3.975], [2.667, 13.564, 14.525], [5.489, 10.897, 13.999], [3.599, 8.195, 4.632], [10.793, 2.693, 12.581], [2.322, 8.86, 8.361], [9.053, 2.321, 2.975], [12.574, 13.701, 3.453], [5.66, 14.764, 13.125], [11.211, 14.737, 7.696], [5.408, 5.466, 7.886], [13.262, 1.53, 10.777], [2.995, 12.077, 1.857], [14.996, 0.22, 5.541], [7.966, 1.835, 0.442], [7.3, 1.037, 9.389], [8.803, 13.919, 4.246], [1.453, 8.318, 1.979], [7.081, 13.088, 6.283], [14.756, 11.868, 7.279], [14.28, 5.303, 6.102], [11.646, 5.759, 4.126], [9.361, 10.818, 14.417], [9.566, 14.976, 15.049], [12.202, 14.309, 10.592]]}}, "notes_on_the_results": {"why_null": "Values of tauc_gap_ev that aren't known to be sound are left out. Values of youngs_modulus_gpa, bulk_modulus_gpa and shear_modulus_gpa that aren't known to be sound are left out."}, "run_times": ["melt and quench on a learned NEP in LAMMPS, and an anneal on PET-MAD-S 1.6, of which only 4 hot melts are used here, 6 runs (97 to 104 atoms): 622 to 675 s each on 4 vCPUs (AMD EPYC).", "r²SCAN+rVV10 dynamics in the DFT code, for one of a quench's four stages, 16 runs (97 to 104 atoms): 151 to 252 s each on one H100.", "r²SCAN+rVV10 relaxation, 4 runs (97 to 104 atoms): 129 to 179 s each on 8 vCPUs (AMD EPYC, Intel Xeon).", "r²SCAN optical spectrum and HSE06 levels in the DFT code, 4 runs (97 to 104 atoms): 181 to 542 s each on 16 vCPUs (AMD EPYC, Intel Xeon).", "r²SCAN+rVV10 elastic constants in the DFT code, with the ions' moves proposed by the learned potential PET-MAD-S 1.6, 4 runs (97 to 104 atoms): 261 to 750 s each on 16 vCPUs (AMD EPYC, Intel Xeon).", "r²SCAN response to a field in the DFT code, 4 runs (97 to 104 atoms): 24 to 42 s each on one H100.", "r²SCAN+rVV10 force constants in the DFT code, along moves proposed by the learned potential PET-MAD-S 1.6, 4 runs (97 to 104 atoms): 169 to 301 s each on 16 vCPUs (AMD EPYC, Intel Xeon)."]}